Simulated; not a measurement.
{"material": "amorphous Sb₃₃Ge₂₇Te₄₀", "family": "selector and phase-change alloys", "design": {"base": "Ge", "second": "Te", "second_percent": 40, "third": "Sb", "third_percent": 33, "fourth": null, "fourth_percent": 0}, "nominal_atomic_percent": {"Ge": 27.0, "Sb": 33.0, "Te": 40.0}, "method": "One cell of this glass, which learned potentials quenched from the melt and DFT then relaxed. One cell's values scatter about the glass's. The melts were cooled under a load, which was chosen to bring six trial glasses near their measured densities. So fast a quench leaves more disorder than a real glass has, and the composition may really crystallise or unmix. VASP then calculated the cells in r²SCAN+rVV10 at one k-point, without spin. A learned potential proposes how the ions follow a strain or a field, and directions in which it slides are pinned. That can leave one cell's modulus a fifth too high. The moduli are Voigt's averages, an upper bound. Neighbours are counted within 0.4 Å of the sum of their covalent radii but not across four-membered rings, and their means are over the atoms. The mean bond length averages each kind of bond's median. The formation energy is from the elements' crystals and molecules, with no correction. The electrons' responses are plain r²SCAN's. The spectrum is of independent electrons on a finer mesh, with the empty bands raised by HSE06's shift. Tauc's line is fitted where α is 100,000 to 400,000 per cm. The index is at 1550 nm, from that spectrum alone. The index leaves out the defects' absorption, below the Tauc gap or under 0.25 eV in r²SCAN. A nearly gapless cell's index can be a fifth from the others'.", "check_against_measurements": {"summary": "Against measurements on chalcogenide films and glasses, this method's mean error, and its root-mean-square error in a change, were: density 3% low and 4% (32 cases, and 1 with no value); Young's modulus 14% low and 20% (32 cases); index 7% high and 11% (18 cases); dielectric constant κ 4% high and 24% (8 cases, and 2 with no value); Tauc gap 22% low and 29% (27 cases). Over amorphous materials of all sorts, they were 1% high and 2% for 50 bond lengths, and 1% high and 13% for 53 coordination numbers. Between like materials the Tauc gap did no better than predicting no change. There were too few cases to judge dielectric constant κ. No formation energy or thermal conductivity was compared.", "properties": {"density": {"bar": "met", "least_change_taken_as_resolved": "10%"}, "Young's modulus": {"bar": "missed, with an error in a change of 20%, against a bar of 13% and 44% for predicting no change", "least_change_taken_as_resolved": "22%"}, "refractive index": {"bar": "missed, with an error in a change of 11%, against a bar of 3.5% and 22% for predicting no change", "least_change_taken_as_resolved": "13%"}, "mean bond length": {"bar": "missed, with an error in a change of 2.7% among films, against a bar of 2% and 22% for predicting no change", "least_change_taken_as_resolved": "4%"}, "mean coordination number": {"bar": "missed, with an error in a change of 13% (15% among films), against a bar of 10% and 69% for predicting no change", "least_change_taken_as_resolved": "17%"}}, "failed": {"Tauc gap, between like materials": "an error in a change of 29%, against a bar of 9% and 24% for predicting no change"}}, "atoms_in_the_cell": {"Ge": 26, "Sb": 32, "Te": 39}, "density_g_per_cm3": 5.764, "youngs_modulus_gpa": 29.104, "mean_coordination": 2.948, "mean_bond_length_angstrom": 2.767, "formation_energy_ev_per_atom": 0.06, "refractive_index": 5.324, "tauc_gap_ev": 0.463, "bulk_modulus_gpa": 22.874, "shear_modulus_gpa": 11.299, "hse06_gap_between_levels_at_gamma_ev": 0.652, "failures": ["It gave no response to a field. Its Born charges missed their sum rule by over 0.1 e an atom, as a stalled run's can, and it is left out."], "structure_from_the_learned_potential": {"cubic_cell_side_angstrom": 14.447, "positions_angstrom": {"Ge": [[2.528, 3.745, 14.191], [8.984, 5.743, 0.806], [4.953, 7.315, 7.808], [2.038, 7.329, 0.734], [2.297, 12.832, 8.473], [3.176, 0.727, 8.33], [1.008, 13.688, 10.418], [3.6, 12.602, 13.105], [1.13, 5.075, 1.226], [10.736, 12.861, 11.746], [4.551, 6.518, 4.169], [13.032, 9.554, 2.206], [3.527, 3.875, 6.231], [6.606, 10.932, 4.405], [2.62, 4.795, 12.006], [10.93, 8.285, 2.048], [9.747, 12.04, 1.864], [4.877, 3.973, 0.38], [13.561, 13.29, 0.512], [5.076, 4.455, 2.774], [8.658, 1.711, 5.715], [1.089, 3.793, 3.405], [12.077, 5.545, 9.198], [6.367, 4.979, 13.126], [11.812, 9.198, 10.326], [7.996, 13.71, 8.929]], "Sb": [[3.591, 14.262, 0.8], [5.083, 4.661, 10.83], [12.911, 14.375, 10.684], [5.832, 12.225, 1.358], [7.546, 10.816, 11.6], [8.397, 9.568, 7.095], [1.241, 9.419, 10.203], [3.732, 10.666, 9.175], [8.619, 12.728, 4.217], [1.231, 7.943, 7.72], [11.766, 3.371, 1.311], [5.636, 1.811, 10.92], [12.069, 8.128, 5.971], [9.61, 9.239, 12.874], [10.943, 3.333, 10.227], [13.46, 4.945, 14.029], [3.572, 9.244, 6.568], [7.336, 13.362, 12.94], [8.26, 1.713, 1.825], [13.217, 2.531, 12.017], [1.293, 0.122, 4.123], [2.538, 1.457, 10.883], [1.352, 1.392, 13.848], [10.357, 6.677, 4.079], [7.853, 5.864, 9.464], [12.299, 3.225, 5.515], [4.124, 10.968, 3.394], [0.811, 3.72, 10.281], [8.786, 9.662, 1.199], [1.12, 11.678, 6.432], [12.697, 5.107, 3.391], [12.232, 1.52, 8.412]], "Te": [[14.311, 8.861, 4.313], [4.756, 10.388, 13.75], [2.918, 5.82, 8.585], [12.118, 10.782, 12.784], [2.038, 5.792, 4.877], [3.553, 13.197, 5.317], [10.202, 7.293, 8.508], [11.379, 6.954, 14.278], [6.248, 8.185, 9.932], [10.682, 10.718, 5.858], [5.636, 1.535, 8.012], [3.591, 2.461, 3.552], [10.458, 1.17, 3.717], [7.546, 4.015, 3.405], [5.74, 1.576, 14.209], [4.93, 13.187, 10.929], [6.461, 11.694, 6.957], [13.438, 6.998, 10.893], [13.635, 13.595, 5.767], [8.713, 3.822, 13.395], [13.63, 10.839, 8.826], [1.285, 12.476, 2.024], [10.092, 14.393, 7.331], [6.513, 0.064, 3.408], [9.838, 3.97, 6.635], [1.139, 12.062, 12.425], [8.595, 0.806, 11.155], [13.864, 1.396, 1.733], [2.86, 7.331, 12.647], [7.441, 8.492, 4.541], [0.241, 9.177, 0.195], [4.226, 8.08, 2.032], [9.858, 13.879, 0.02], [12.275, 12.083, 2.639], [7.128, 7.338, 13.88], [6.728, 5.616, 6.888], [1.519, 2.14, 6.855], [9.524, 11.44, 9.622], [13.606, 5.311, 7.052]]}}, "structure_relaxed_by_dft": {"cubic_cell_side_angstrom": 14.582, "positions_angstrom": {"Ge": [[2.554, 3.739, 14.317], [8.953, 5.805, 0.797], [4.996, 7.422, 7.822], [1.955, 7.301, 0.703], [2.422, 12.996, 8.429], [3.193, 0.809, 8.333], [0.977, 13.624, 10.449], [3.731, 12.764, 13.181], [1.062, 5.038, 1.173], [10.805, 12.833, 11.894], [4.496, 6.652, 4.253], [13.111, 9.548, 2.169], [3.508, 3.901, 6.189], [6.652, 11.069, 4.447], [2.649, 4.81, 12.136], [10.963, 8.317, 2.015], [9.802, 12.137, 1.861], [4.894, 4.008, 0.436], [13.7, 13.337, 0.447], [5.131, 4.565, 2.84], [8.753, 1.735, 5.917], [1.043, 3.808, 3.385], [12.177, 5.631, 9.355], [6.314, 5.051, 13.267], [12.126, 9.339, 10.321], [8.131, 13.757, 9.102]], "Sb": [[3.806, 14.427, 0.815], [5.07, 4.732, 10.934], [13.058, 14.52, 11.028], [5.899, 12.284, 1.386], [7.565, 10.96, 11.755], [8.487, 9.717, 7.131], [1.465, 9.529, 10.137], [3.903, 10.822, 9.011], [8.673, 12.886, 4.218], [1.277, 8.043, 7.659], [11.851, 3.29, 1.384], [5.551, 1.856, 10.974], [12.135, 8.216, 5.98], [9.534, 9.227, 13.048], [11.188, 3.404, 10.521], [13.43, 4.918, 14.167], [3.629, 9.321, 6.491], [7.471, 13.585, 13.058], [8.419, 1.787, 2.043], [13.582, 2.611, 12.253], [1.316, 0.051, 4.072], [2.497, 1.395, 10.937], [1.451, 1.347, 13.941], [10.423, 6.705, 4.098], [7.815, 5.965, 9.578], [12.385, 3.232, 5.654], [4.16, 11.103, 3.438], [0.896, 3.748, 10.352], [8.771, 9.74, 1.245], [1.096, 11.761, 6.493], [12.783, 5.063, 3.454], [12.384, 1.515, 8.723]], "Te": [[14.356, 8.942, 4.344], [4.916, 10.536, 13.898], [2.95, 5.949, 8.606], [12.148, 10.668, 12.83], [1.984, 5.811, 4.917], [3.596, 13.346, 5.288], [10.241, 7.413, 8.853], [11.372, 7.026, 14.337], [6.297, 8.368, 9.954], [10.775, 10.832, 5.837], [5.655, 1.602, 8.038], [3.592, 2.536, 3.553], [10.55, 1.135, 3.922], [7.616, 4.113, 3.569], [5.87, 1.63, 14.378], [5.097, 13.271, 10.992], [6.674, 11.938, 7.005], [13.689, 7.111, 10.932], [13.795, 13.692, 5.784], [8.674, 3.938, 13.425], [13.967, 11.13, 8.962], [1.305, 12.574, 1.979], [10.256, 14.572, 7.564], [6.566, 0.157, 3.507], [9.952, 4.032, 6.758], [1.25, 12.107, 12.546], [8.738, 0.796, 11.245], [13.972, 1.316, 1.665], [2.95, 7.336, 12.837], [7.569, 8.617, 4.474], [0.195, 9.203, 0.162], [4.029, 8.153, 2.077], [9.983, 14.028, 0.073], [12.37, 12.101, 2.561], [7.077, 7.424, 14.061], [6.778, 5.693, 6.968], [1.51, 2.221, 6.901], [9.598, 11.444, 9.726], [13.639, 5.398, 7.172]]}}, "run_times": ["melt and quench on a learned NEP in LAMMPS, and an anneal on PET-MAD-S 1.6, 6 runs (97 to 103 atoms): 965 to 1,446 s each on 4 vCPUs (AMD EPYC).", "r²SCAN+rVV10 relaxation in VASP, 6 runs (97 to 103 atoms): 355 to 1,569 s each on 16 vCPUs (AMD EPYC, Intel Xeon).", "r²SCAN response to a field in VASP, with no result, 3 runs: 54 to 4,893 s each on 16 vCPUs (Intel Xeon).", "r²SCAN+rVV10 elastic constants in VASP, 6 runs (97 to 103 atoms): 533 to 1,162 s each on 16 vCPUs (AMD EPYC, Intel Xeon).", "HSE06 levels in VASP, 4 runs (97 to 103 atoms): 132 to 245 s each on 16 vCPUs (AMD EPYC, Intel Xeon).", "r²SCAN optical spectrum in VASP, 4 runs (97 to 103 atoms): 394 to 765 s each on 16 vCPUs (AMD EPYC, Intel Xeon).", "r²SCAN response to a field in VASP (97 atoms): 6,212 s on 16 vCPUs (AMD EPYC)."]}